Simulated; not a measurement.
{"material": "WSeTe on In₂Se₃-oct", "family": "stacked monolayers of unlike semiconductors", "design": {"first": "In2Se3-oct", "second": "WSeTe"}, "what": "The band offsets of one monolayer on another. The barrier for an electron is the second sheet's conduction edge less the first's, and for a hole the first's valence edge less the second's. Where a sheet's two faces are of different elements, the one named last faces the other sheet. A polar sheet's free structure may be given either way up. No sheet's stability was tested. Structures are Cartesian, in Å.", "method": "Each free sheet is relaxed in r²SCAN+rVV10 within its structure type, after a rough relaxation in PBEsol. Its band edges against the vacuum are HSE06's, with r²SCAN's shift by spin–orbit coupling. A slightly strained common cell, relaxed in r²SCAN+rVV10, adds the dipole that joining makes. It stands for a twisted or incommensurate stack, on which the spacing and binding depend. The sheets' mixing of states and screening of each other are left out, as are excitons, and an alloy is one ordered cell. All is in VASP, without spin polarisation.", "check_against_measurements": {"summary": "No barrier for electrons was scored against a measurement in this family. Five between dichalcogenides of Mo, W or Pt were missed by 0.07 eV on average (Baranowski 2017, Li 2021, Catanzaro 2023, Zhao 2024, Zhang 2025). The one that was found for another sheet, from MoS₂ into BN, is converted from two measurements for holes that disagree (Xing 2020, Huberich 2026), and the calculation is 1.3 eV under their mean. The barrier for holes failed its check, mostly through doubtful measurements that it missed by up to 2.8 eV, as from WSe₂ into SnS₂ (Zribi 2019). It was 0.4 to 0.5 eV too small into BN from three dichalcogenides (Ulstrup 2019, Sushko 2020, Magorrian 2022), and 0.4 too large from MoSe₂ into PbI₂ (Xiao 2020). From WS₂ into GaS it is 0.97 eV, against 0.58 for stoichiometric GaS and 0.92 for a sulphur-poor film (Lu 2021). The least change below is a guess from those misses. No binding energy was checked.", "properties": {"barrier for electrons": {"bar": "unchecked", "least_change_taken_as_resolved": "0.6 eV"}}, "failed": {"barrier for holes": "an error in a change of 1.12 eV, against a bar of 0.35 and 1.07 for predicting no change, mostly through three doubtful measurements among nine"}}, "caution": "Some of these results are doubtful; see the notes after them.", "first": {"name": "In2Se3-oct", "formula": "In2Se3", "structure_type": "the polar α form, whose octahedral In is nearer the other sheet for oct, and whose tetrahedral In for tet", "edges_against_the_facing_vacuum_eV": {"r2SCAN": {"valence": -6.705, "conduction": -5.499}, "HSE06": {"valence": -6.989, "conduction": -5.432}, "HSE06_with_spin_orbit_shift": {"valence": -6.934, "conduction": -5.43}}, "edges_in_this_cell's_zone": ["Γ", "Γ"], "gap_eV": 1.504, "least_direct_gap_eV": 1.504, "vacuum_rise_from_far_to_facing_side_eV": 1.433, "before_relaxing": {"symbols": ["Se", "In", "Se", "In", "Se"], "cell": [[4.0348, 0.0, 0.0], [-2.0174, 3.494239, 0.0], [0.0, 0.0, 20.217328]], "positions": [[0.0, 0.0, 7.0], [0.0, 2.329493, 8.199109], [0.0, 2.329493, 10.819109], [2.0174, 1.164746, 12.018218], [0.0, 0.0, 13.217328]]}, "relaxed": {"symbols": ["Se", "In", "Se", "In", "Se"], "cell": [[4.032916, 0.0, 0.0], [-2.016458, 3.492607, 0.0], [0.0, 0.0, 20.744168]], "positions": [[0.0, 0.0, 7.0], [-0.0, 2.328405, 8.237844], [-0.0, 2.328405, 10.748834], [2.016458, 1.164202, 12.42927], [0.0, 0.0, 13.744168]]}}, "second": {"name": "WSeTe", "formula": "WTeSe", "structure_type": "trigonal prisms, like MoS₂", "edges_against_the_facing_vacuum_eV": {"r2SCAN": {"valence": -4.731, "conduction": -3.255}, "HSE06": {"valence": -4.903, "conduction": -3.104}, "HSE06_with_spin_orbit_shift": {"valence": -4.648, "conduction": -3.154}}, "edges_in_this_cell's_zone": ["K", "K"], "gap_eV": 1.493, "least_direct_gap_eV": 1.493, "vacuum_rise_from_far_to_facing_side_eV": -0.772, "before_relaxing": {"symbols": ["Se", "W", "Te"], "cell": [[3.3667, 0.0, 0.0], [-1.68335, 2.915648, 0.0], [0.0, 0.0, 17.626594]], "positions": [[-0.0, 1.943765, 7.0], [0.0, 0.0, 8.681272], [-0.0, 1.943765, 10.626594]]}, "relaxed": {"symbols": ["Se", "W", "Te"], "cell": [[3.420132, 0.0, 0.0], [-1.710066, 2.961921, 0.0], [0.0, 0.0, 17.471381]], "positions": [[-0.0, 1.974614, 7.0], [-0.0, 0.0, 8.614194], [-0.0, 1.974614, 10.471381]]}}, "alignment": "type III, with the conduction edge of In₂Se₃-oct 0.08 eV below the valence edge of WSeTe", "barriers_from_first_into_second_eV": {"electron": 1.578, "hole": -1.588}, "stack": {"principal_strains": [[-0.0103, -0.0103], [0.0107, 0.0107]], "spacing_A": 3.694, "rigid_binding_meV_per_A2": 16.05, "rise_of_second_sheet_by_the_dipole_eV": -0.698, "before_relaxing": {"symbols": ["Se", "In", "Se", "In", "Se", "Se", "In", "Se", "In", "Se", "Se", "In", "Se", "In", "Se", "Se", "W", "Te", "Se", "W", "Te", "Se", "W", "Te", "Se", "W", "Te"], "cell": [[6.913119, 0.0, 0.0], [3.45656, 5.986937, 0.0], [0.0, 0.0, 27.644549]], "positions": [[0.0, 0.0, 7.0], [2.304373, 0.0, 8.237844], [2.304373, 0.0, 10.748834], [4.608746, 3.991291, 12.42927], [0.0, 0.0, 13.744168], [3.456559, 1.995646, 7.0], [5.760933, 1.995646, 8.237844], [5.760933, 1.995646, 10.748834], [4.608746, 0.0, 12.42927], [3.456559, 1.995646, 13.744168], [6.913119, 3.991291, 7.0], [2.304373, 3.991291, 8.237844], [2.304373, 3.991291, 10.748834], [1.152186, 1.995646, 12.42927], [6.913119, 3.991291, 13.744168], [3.766559, 2.165646, 20.644549], [2.03828, 3.163469, 19.030355], [3.766559, 2.165646, 17.173168], [7.223119, 2.165646, 20.644549], [5.494839, 3.163469, 19.030355], [7.223119, 2.165646, 17.173168], [5.494839, 5.159114, 20.644549], [0.31, 0.17, 19.030355], [5.494839, 5.159114, 17.173168], [8.951399, 5.159114, 20.644549], [3.766559, 0.17, 19.030355], [8.951399, 5.159114, 17.173168]]}, "relaxed": {"symbols": ["Se", "In", "Se", "In", "Se", "Se", "In", "Se", "In", "Se", "Se", "In", "Se", "In", "Se", "Se", "W", "Te", "Se", "W", "Te", "Se", "W", "Te", "Se", "W", "Te"], "cell": [[6.913119, 0.0, 0.0], [3.45656, 5.986937, 0.0], [0.0, 0.0, 27.92733]], "positions": [[-2.3e-05, 0.000162, 7.0], [2.304192, -0.000606, 8.25413], [2.304733, -0.00067, 10.76528], [4.60986, 3.993555, 12.44549], [0.002159, 0.001646, 13.793049], [3.456499, 1.995788, 7.001009], [5.761294, 1.995663, 8.254268], [5.760921, 1.995854, 10.767464], [4.610175, -0.002171, 12.44516], [3.45288, 1.99363, 13.773771], [6.91344, 3.990797, 7.000005], [9.217381, 3.991937, 8.254337], [9.217512, 3.991582, 10.767198], [8.062564, 1.995551, 12.444503], [6.913797, 3.99132, 13.792226], [3.767262, 2.166143, 20.92733], [2.036061, 3.164087, 19.32686], [3.770137, 2.167833, 17.493223], [7.223355, 2.164078, 20.926315], [5.498878, 3.166116, 19.32667], [7.224697, 2.163388, 17.47568], [5.493596, 5.160028, 20.926248], [0.308784, 0.169121, 19.322826], [5.49343, 5.161042, 17.47547], [8.951377, 5.159342, 20.926249], [3.765704, 0.167993, 19.326708], [8.948597, 5.157451, 17.476834]]}}, "notes_on_the_results": {"warnings": ["Whatever its alignment is said to be, the junction has next to no gap, by HSE06's or r²SCAN's edges or at the k-points of the strained stack. Electrons can then cross between the sheets, which the stack's coarse k-mesh counts badly, so the dipole, the barriers and the type of alignment are unreliable."]}, "run_times": ["r²SCAN+rVV10 relaxation of a free sheet in VASP, on 8×8 k-points (5 atoms): 721 s on 16 vCPUs (AMD EPYC).", "r²SCAN and HSE06 bands of a free sheet in VASP, on 12×12 k-points (5 atoms): 525 s on 16 vCPUs (Intel Xeon).", "r²SCAN bands of a free sheet with spin–orbit coupling in VASP, on 24×24 k-points (5 atoms): 746 s on 16 vCPUs (AMD EPYC).", "r²SCAN+rVV10 relaxation of a free sheet in VASP, on 9×9 k-points (3 atoms): 325 s on 16 vCPUs (Intel Xeon).", "r²SCAN and HSE06 bands of a free sheet in VASP, on 18×18 k-points (3 atoms): 241 s on 16 vCPUs (Intel Xeon).", "r²SCAN bands of a free sheet with spin–orbit coupling in VASP, on 36×36 k-points (3 atoms): 333 s on 16 vCPUs (AMD EPYC).", "r²SCAN+rVV10 search for the stack's spacing in VASP, on 3×3 k-points (27 atoms): 1,052 s on 16 vCPUs (AMD EPYC).", "r²SCAN+rVV10 relaxation of the stack in VASP, on 3×3 k-points (27 atoms): 920 s on 16 vCPUs (AMD EPYC).", "r²SCAN+rVV10 energy and dipole of the stack in VASP, on 3×3 k-points (27 atoms): 337 s on 16 vCPUs (AMD EPYC).", "r²SCAN+rVV10 energy and dipole of the stack's lower sheet in VASP, on 3×3 k-points (15 atoms): 216 s on 16 vCPUs (AMD EPYC).", "r²SCAN+rVV10 energy and dipole of the stack's upper sheet in VASP, on 3×3 k-points (12 atoms): 222 s on 16 vCPUs (AMD EPYC)."]}